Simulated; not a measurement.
{"formula": "Cu3Sn", "space_group": "Pmmn", "property": "electron–phonon coupling and superconductivity", "method": {"name": "Harmonic phonons and their coupling to the electrons by linear response in PBEsol, with spin–orbit coupling, and then the isotropic Eliashberg equations, with an assumed μ* of 0.13, the conventional value (arXiv:cond-mat/9604124), which we take at the phonons' root mean square energy", "program": "dft", "known_error": "In our tests on 11 heavy superconductors it gave 0.4 to 3.4 times the measured transition temperatures, and typically 0.8 times."}, "notes": ["The mesh of phonons stands for a supercell 13 Å wide. The electrons' smearing of 0.4 eV, with which the phonons were calculated, can hide a weak charge-density wave. For the sums over the Fermi surface, the phonons and their coupling were interpolated onto a much denser mesh.", "A transition temperature of zero means that none was found down to 0.1 K.", "It's in PBEsol since we don't run r²SCAN's linear response with spin–orbit coupling.", "The remaining notes are on the crystal's structure and ground state.", "r²SCAN puts grey tin, the reference for Sn, about 0.1 eV per atom too far below white tin, the metal (against the real difference in Mehl et al., arXiv:2010.07168). So a metal's formation energy can be about 0.1 eV too high for each Sn atom, as our fit to measured intermetallics also finds, with a wide scatter. That changes its energy above the hull only where elemental Sn is a competing phase."], "caution": "Some of these results are doubtful; see the notes after them.", "structure": {"origin_choice": 2, "cell": {"a": 4.288, "b": 5.46, "c": 4.792}, "sites": [["Cu", "2a", 0.25, 0.25, 0.201], ["Cu", "4e", 0.25, 0.503, 0.6553], ["Sn", "2b", 0.25, 0.75, 0.1578]], "relaxed_in": "r²SCAN", "starting_structure": "a calculated one from the Materials Project"}, "values": {"electron_phonon_coupling_lambda": 0.27, "lambda_by_the_element_that_moves": {"Cu": 0.19, "Sn": 0.07}, "three_lowest_branches_share_of_lambda_percent": 28, "most_strongly_coupled_share_of_the_zone_that_gives_half_of_lambda_percent": 42, "superconducting_temperature_K": 0.0, "superconducting_temperature_at_other_mu_star_K": {"0.10": 0, "0.16": 0}, "superconducting_temperature_anisotropic_K": 0.0, "sommerfeld_coefficient_with_phonon_enhancement_mJ_per_K2_per_mol_of_formula_units": 3.1, "states_of_both_spins_at_fermi_level_per_eV_per_atom": 0.26, "plasma_energy_eV": 7.3, "root_mean_square_fermi_speed_1e6_m_per_s": 1.05, "coupling_weighted_logarithmic_mean_phonon_energy_meV": 12, "coupling_weighted_root_mean_square_phonon_energy_meV": 15, "lambda_times_mean_square_phonon_energy_meV2": 59, "phonon_energy_below_which_half_of_lambda_lies_meV": 13, "highest_phonon_energy_meV": 28}, "measured": ["Measured on Cu3Sn (phase not stated): superconducting temperature 1.31 K."], "ground_state": {"method": "r²SCAN", "program": "dft", "energy_above_hull_meV_per_atom": 32, "magnetic_order": "none"}, "notes_on_the_results": {"notes": ["The values aren't for the structure given, but for the one to which it relaxes again in PBEsol without spin–orbit coupling, where its volume is 1.5% smaller.", "With an eighth of the points on the mesh for the Fermi surface, λ comes out within 1%. The full mesh's density of states is within 3% of the converged one. The phonons' own mesh wasn't refined. The phonons were calculated directly at none of the wavevectors that would double the primitive cell, so an instability there could be missed.", "The remaining notes are on the crystal's structure and ground state.", "Another structure of this formula, one from the Materials Project in space group P6_3/mmc, lies 5 meV per atom below the crystal."]}, "run_times": {"this_property": ["PBEsol single point, 2 runs (8 atoms): 5 s (96 k-points) and 39 s (784 k-points) on 4 vCPUs.", "PBEsol relaxation (8 atoms, 336 k-points, 5 steps): 12 s on 4 vCPUs (Intel Xeon 6975P-C).", "PBEsol+SOC DFPT electron–phonon coupling with its ground state, Boltzmann resistivity and Eliashberg equations (8 atoms, 9×9×9 k-mesh, 3×3×3 q-mesh, 20×20×20 fine k- and q-mesh): 84 min on 60 vCPUs (Intel Xeon).", "Together these used 84 vCPU-hours."]}}